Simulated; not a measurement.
{"formula": "SrAg2GaGe", "space_group": "I4mm", "property": "Bader charges", "method": {"name": "r²SCAN, with Bader's analysis of the density", "program": "our DFT code", "known_error": "In our tests on over 100 crystals, our DFT code's and VASP's mean charges of an element differed by 0.01 e in the median, and by about 0.3 e at most, in perchlorates, where our DFT code's match a calculation with all the electrons."}, "notes": ["A Bader charge is not an oxidation state: in a salt it's usually smaller, and in an alloy it also counts how the atoms share the space.", "Our own script averages the atoms' charges, and gives any maximum of the density on a bond between two like atoms of a non-metal or metalloid to those atoms.", "Electrons between the atoms, as in an electride, count as an atom's unless the density has a maximum there."], "structure": {"cell": {"a": 4.522, "c": 10.554}, "sites": [["Sr", "2a", 0, 0, 0], ["Ag", "4b", 0, 0.5, 0.247], ["Ga", "2a", 0, 0, 0.3795], ["Ge", "2a", 0, 0, 0.614]], "relaxed_in": "r²SCAN", "starting_structure": "a calculated one from the Open Quantum Materials Database"}, "values": {"mean_charges_e": {"Sr": 1.41, "Ag": -0.38, "Ga": -0.09, "Ge": -0.56}, "mean_basin_volumes_Å3": {"Sr": 19.4, "Ag": 22.4, "Ga": 20.2, "Ge": 23.7}}, "ground_state": {"method": "r²SCAN", "program": "our DFT code", "energy_above_hull_meV_per_atom": 30, "magnetic_order": "none"}, "run_times": {"this_property": ["Our DFT code, r²SCAN single point with Bader charges (5 atoms, 864 k-points): 21 s on 4 vCPUs (AMD EPYC)."]}}